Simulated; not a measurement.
{"formula": "LiPdF6", "space_group": "R-3", "property": "electric field gradients and quadrupole couplings", "method": {"name": "r²SCAN", "program": "dft", "known_error": "In our tests on 74 crystals, none a known magnet or with a U, 83 quadrupole couplings lay typically 10% from the measured ones, but small ones can be far off, and in four salts with nearly degenerate d orbitals Fe's Mössbauer splittings were mostly 1.6 to 3 times too large."}, "notes": ["The gradients are for atoms at rest. Vzz is the tensor's principal value of largest size. A coupling is the size of eQVzz/h, for the isotope's tabulated quadrupole moment Q (Stone, IAEA, INDC(NDS)-0833, 2021).", "The gradients are those of the magnetic state, whose order, uneven filling of the orbitals or slight distortion can give a site a gradient or an asymmetry that the structure's symmetry forbids. Where it makes a site's atoms differ, the largest is given. An NQR line leaves out the hyperfine field of that order, which would split it.", "The remaining notes are on the crystal's structure and ground state.", "Without a U, r²SCAN can turn an insulating oxide or halide with moments into a metal.", "r²SCAN can give a metal moments that are too large, or that the real one lacks, and can choose the wrong order."], "caution": "Some of these results are doubtful; see the notes after them.", "values": {"sites": {"Li": {"Vzz_1e21_V_per_m2": -0.02}, "Pd": {"Vzz_1e21_V_per_m2": null}, "F": {"Vzz_1e21_V_per_m2": 21.6, "asymmetry": 0.13}}}, "structure": {"cell": {"a": 4.908, "c": 13.351}, "sites": [["Li", "3a", 0, 0, 0], ["Pd", "3b", 0, 0, 0.5], ["F", "18f", 0.0139, 0.3611, 0.2479]], "relaxed_in": "r²SCAN", "starting_structure": "a calculated one, made by putting other elements into a structure from the Materials Project or the Crystallography Open Database and relaxing it with the learned potential PET-OMat"}, "ground_state": {"method": "r²SCAN", "program": "dft", "energy_above_hull_meV_per_atom": 0, "magnetic_order": "ferromagnetic"}, "notes_on_the_results": {"notes": ["In 10²¹ V/m², Vzz comes out as +5.61 (asymmetry 0.00) at Pd. That isn't given as a value, since it's what is left of large parts that cancel, on which our codes have disagreed.", "At F, a coarser mesh of k-points may change the gradient by up to a quarter, or by 0.04 × 10²¹ V/m² where it is small.", "At Li the asymmetry comes out as 0.00, with Vzz along c, and 7Li's coupling and highest NQR line as 0.02 and 0.01 MHz. Only Vzz is given as a value, and it shows only that the gradient is near zero, since in a metal so small a one may be mostly the k-mesh's noise.", "The remaining notes are on the crystal's structure and ground state.", "The Pd ions lie on a symmetry axis and, by a rough count from the net moment, may have their d level partly filled. Uniform strains that split it led to no clearly lower state, but no run started from a Jahn–Teller distortion that alternates from ion to ion. So r²SCAN could have missed a gap that needs such a distortion, or an order of the orbitals or charges."]}, "run_times": {"this_property": ["r²SCAN single point with electric field gradients, 2 runs (8 atoms, spin-polarised): 16 s (13×13×13 k-mesh) and 2.0 min (17×17×17 k-mesh) on 16 vCPUs."]}}